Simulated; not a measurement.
{"material": "amorphous Ho₀.₉Ga₀.₁O₁.₅ on GaN", "family": "amorphous insulators on GaN and silicon carbide", "design": {"channel": "GaN", "host": "Ho", "guest": "Ga", "share": 0.1, "nitrogen": 0}, "what": "one periodic stack of amorphous Ho₀.₉Ga₀.₁O₁.₅ and GaN(0001), with two interfaces", "formula": "Ga124Ho38H18N120O72", "method": "Quenched from the melt with the learned potential PET-MAD, and partly relaxed in r²SCAN (our DFT code) with the channel's inner planes held. The barriers use this stack's line-up, HSE06 edges for the channel, and dielectric-dependent PBE0 edges for the vibrating glass. The channel is two mirrored halves, whose backs are capped with hydrogen and face each other across a gap.", "check_against_measurements": {"summary": "Barriers for holes were compared with 18 photoemission values from three groups, mostly of simple oxides on GaN. A change of insulator within one group's values was 0.63 eV off, against 1.03 eV for predicting no change, but among the metal oxides alone it was hardly better than predicting no change. Barriers for electrons failed the same check (1.6 eV off, no better than no change), and oxynitrides, the interface's own dipole and the other properties are unchecked.", "properties": {"barrier for holes": {"bar": "missed, with an error in a change of 0.63 eV, where 0.5 was allowed and predicting no change gives 1.03", "least_change_taken_as_resolved": "0.65 eV"}}, "failed": {"barrier for electrons": "an error in a change of 1.63 eV, against a bar of 0.50 and 1.60 for predicting no change"}}, "known_limit": "Against 12 measured cases on GaN and SiC, ten of this method's conduction edges were within about 0.8 eV, as often high as low. MgO's was about 3 eV too low, and that of an oxide of Al and Ti 1.5 eV too high. So a change in the barrier for electrons between insulators was no better than predicting none. Where our DFT code holds a lanthanide's 4f shell in the core, it uses pslibrary's PAW files with an added f projector. That projector was set by agreement with VASP, so a repeat in VASP isn't wholly independent.", "caveats": ["The learned potential treated Ho as Y. DFT has Ho with its 4f shell in the core, so the edges leave out any 4f levels.", "By our own rule, a cell is partly crystallised if its cations' strongest Bragg peak is over half a perfect crystal's. Glassy ones have 0.15 to 0.4 of it, and some lie between.", "The hybrid's gaps of these glasses can miss those of real films by about 2 eV either way. Silica's is 9.9 eV against a measured 8.9 (Afanas'ev and Stesmans, 2000), and MgO's barriers on GaN are 2.3 eV for holes and 0.1 for electrons, against a measured 1.2 and 2.8 (Supardan and colleagues, 2019)."], "quench_ps": 13.8, "partly_crystallised": false, "strongest_bragg_peak_of_the_cations": 0.356, "barriers_ev": {"electrons": 1.512, "holes": 0.848}, "r2scan_gap_at_one_k_point_ev": 1.945, "largest_force_left_ev_angstrom": 0.081, "structure_from_learned_potential": {"lattice_angstrom": [[9.567, 5.524, 0.0], [-9.567, 5.524, 0.0], [0.0, 0.0, 46.388]], "sites_fractional": [["Ga", 0.9979, 0.4991, 0.6064], ["Ga", 0.1719, 0.8349, 0.6055], ["Ga", 0.9904, 0.9859, 0.6085], ["Ga", 0.1658, 0.3306, 0.5985], ["Ga", 0.3316, 0.6716, 0.605], ["Ga", 0.3344, 0.1571, 0.6058], ["Ga", 0.4907, 0.4928, 0.6048], ["Ga", 0.6646, 0.8272, 0.6085], ["Ga", 0.5175, 0.0041, 0.6032], ["Ga", 0.6639, 0.3331, 0.6042], ["Ga", 0.8364, 0.6672, 0.5972], ["Ga", 0.8443, 0.1687, 0.6066], ["N", 0.1628, 0.6645, 0.5911], ["N", 0.3424, 0.9978, 0.5908], ["N", 0.1625, 0.1582, 0.5937], ["N", 0.3296, 0.502, 0.5899], ["N", 0.5043, 0.8295, 0.5908], ["N", 0.4931, 0.3285, 0.5905], ["N", 0.6636, 0.6612, 0.5923], ["N", 0.83, 0.9927, 0.5926], ["N", 0.6809, 0.176, 0.5903], ["N", 0.8333, 0.4987, 0.5903], ["N", 0.0045, 0.833, 0.5896], ["N", 0.0025, 0.337, 0.5904], ["Ga", 0.166, 0.6663, 0.5493], ["Ga", 0.3348, 0.9995, 0.549], ["Ga", 0.1662, 0.1636, 0.5492], ["Ga", 0.3337, 0.5019, 0.548], ["Ga", 0.501, 0.8329, 0.549], ["Ga", 0.4989, 0.3323, 0.5489], ["Ga", 0.6645, 0.6668, 0.5487], ["Ga", 0.8326, 0.9986, 0.5501], ["Ga", 0.669, 0.168, 0.5488], ["Ga", 0.8335, 0.4981, 0.548], ["Ga", 0.0026, 0.8351, 0.5479], ["Ga", 0.9984, 0.3338, 0.5483], ["N", 0.0, 0.5, 0.5351], ["N", 0.1667, 0.8333, 0.5351], ["N", 0.0, 0.0, 0.5351], ["N", 0.1667, 0.3333, 0.5351], ["N", 0.3333, 0.6667, 0.5351], ["N", 0.3333, 0.1667, 0.5351], ["N", 0.5, 0.5, 0.5351], ["N", 0.6667, 0.8333, 0.5351], ["N", 0.5, 0.0, 0.5351], ["N", 0.6667, 0.3333, 0.5351], ["N", 0.8333, 0.6667, 0.5351], ["N", 0.8333, 0.1667, 0.5351], ["Ga", 0.0, 0.5, 0.4929], ["Ga", 0.1667, 0.8333, 0.4929], ["Ga", 0.0, 0.0, 0.4929], ["Ga", 0.1667, 0.3333, 0.4929], ["Ga", 0.3333, 0.6667, 0.4929], ["Ga", 0.3333, 0.1667, 0.4929], ["Ga", 0.5, 0.5, 0.4929], ["Ga", 0.6667, 0.8333, 0.4929], ["Ga", 0.5, 0.0, 0.4929], ["Ga", 0.6667, 0.3333, 0.4929], ["Ga", 0.8333, 0.6667, 0.4929], ["Ga", 0.8333, 0.1667, 0.4929], ["N", 0.1667, 0.6667, 0.4791], ["N", 0.3333, 1.0, 0.4791], ["N", 0.1667, 0.1667, 0.4791], ["N", 0.3333, 0.5, 0.4791], ["N", 0.5, 0.8333, 0.4791], ["N", 0.5, 0.3333, 0.4791], ["N", 0.6667, 0.6667, 0.4791], ["N", 0.8333, 1.0, 0.4791], ["N", 0.6667, 0.1667, 0.4791], ["N", 0.8333, 0.5, 0.4791], ["N", 0.0, 0.8333, 0.4791], ["N", 1.0, 0.3333, 0.4791], ["Ga", 0.1667, 0.6667, 0.4369], ["Ga", 0.3333, 1.0, 0.4369], ["Ga", 0.1667, 0.1667, 0.4369], ["Ga", 0.3333, 0.5, 0.4369], ["Ga", 0.5, 0.8333, 0.4369], ["Ga", 0.5, 0.3333, 0.4369], ["Ga", 0.6667, 0.6667, 0.4369], ["Ga", 0.8333, 1.0, 0.4369], ["Ga", 0.6667, 0.1667, 0.4369], ["Ga", 0.8333, 0.5, 0.4369], ["Ga", 0.0, 0.8333, 0.4369], ["Ga", 1.0, 0.3333, 0.4369], ["N", 0.0, 0.5, 0.4231], ["N", 0.1667, 0.8333, 0.4231], ["N", 0.0, 0.0, 0.4231], ["N", 0.1667, 0.3333, 0.4231], ["N", 0.3333, 0.6667, 0.4231], ["N", 0.3333, 0.1667, 0.4231], ["N", 0.5, 0.5, 0.4231], ["N", 0.6667, 0.8333, 0.4231], ["N", 0.5, 0.0, 0.4231], ["N", 0.6667, 0.3333, 0.4231], ["N", 0.8333, 0.6667, 0.4231], ["N", 0.8333, 0.1667, 0.4231], ["Ga", 0.0, 0.5, 0.3809], ["Ga", 0.1667, 0.8333, 0.3809], ["Ga", 0.0, 0.0, 0.3809], ["Ga", 0.1667, 0.3333, 0.3809], ["Ga", 0.3333, 0.6667, 0.3809], ["Ga", 0.3333, 0.1667, 0.3809], ["Ga", 0.5, 0.5, 0.3809], ["Ga", 0.6667, 0.8333, 0.3809], ["Ga", 0.5, 0.0, 0.3809], ["Ga", 0.6667, 0.3333, 0.3809], ["Ga", 0.8333, 0.6667, 0.3809], ["Ga", 0.8333, 0.1667, 0.3809], ["N", 0.1667, 0.6667, 0.3671], ["N", 0.3333, 1.0, 0.3671], ["N", 0.1667, 0.1667, 0.3671], ["N", 0.3333, 0.5, 0.3671], ["N", 0.5, 0.8333, 0.3671], ["N", 0.5, 0.3333, 0.3671], ["N", 0.6667, 0.6667, 0.3671], ["N", 0.8333, 1.0, 0.3671], ["N", 0.6667, 0.1667, 0.3671], ["N", 0.8333, 0.5, 0.3671], ["N", 0.0, 0.8333, 0.3671], ["N", 1.0, 0.3333, 0.3671], ["H", 0.3333, 1.0, 0.3451], ["H", 0.1667, 0.1667, 0.3451], ["H", 0.3333, 0.5, 0.3451], ["H", 0.5, 0.8333, 0.3451], ["H", 0.6667, 0.6667, 0.3451], ["H", 0.6667, 0.1667, 0.3451], ["H", 0.8333, 0.5, 0.3451], ["H", 0.0, 0.8333, 0.3451], ["H", 1.0, 0.3333, 0.3451], ["Ga", 1.0, 0.5059, 0.998], ["Ga", 0.1689, 0.8378, 0.0018], ["Ga", 0.002, 0.0041, 0.0025], ["Ga", 0.1683, 0.3427, 0.9983], ["Ga", 0.3334, 0.6748, 0.9974], ["Ga", 0.3378, 0.1674, 0.0018], ["Ga", 0.501, 0.5067, 0.9964], ["Ga", 0.6677, 0.8376, 0.9997], ["Ga", 0.5135, 0.0103, 0.0008], ["Ga", 0.6681, 0.3407, 0.9975], ["Ga", 0.8329, 0.668, 0.0019], ["Ga", 0.8376, 0.1711, 0.9998], ["N", 0.1677, 0.67, 0.0134], ["N", 0.3398, 0.0016, 0.0147], ["N", 0.17, 0.1734, 0.013], ["N", 0.3358, 0.5079, 0.012], ["N", 0.5019, 0.8365, 0.0132], ["N", 0.5013, 0.3403, 0.0126], ["N", 0.6651, 0.6694, 0.0134], ["N", 0.8341, 0.0023, 0.0141], ["N", 0.6747, 0.1784, 0.0141], ["N", 0.8337, 0.5022, 0.0136], ["N", 0.0016, 0.8373, 0.0149], ["N", 0.0021, 0.3403, 0.0133], ["Ga", 0.1669, 0.6661, 0.0555], ["Ga", 0.3346, 1.0, 0.0565], ["Ga", 0.1674, 0.1685, 0.0558], ["Ga", 0.3343, 0.5015, 0.0547], ["Ga", 0.4997, 0.8331, 0.0555], ["Ga", 0.5014, 0.3355, 0.0552], ["Ga", 0.6655, 0.6664, 0.0556], ["Ga", 0.8325, 0.0001, 0.0562], ["Ga", 0.6682, 0.1691, 0.0558], ["Ga", 0.8334, 0.4993, 0.0556], ["Ga", 0.0002, 0.8335, 0.0567], ["Ga", 0.0005, 0.3347, 0.0553], ["N", 0.0, 0.5, 0.0698], ["N", 0.1667, 0.8333, 0.0698], ["N", 0.0, 0.0, 0.0698], ["N", 0.1667, 0.3333, 0.0698], ["N", 0.3333, 0.6667, 0.0698], ["N", 0.3333, 0.1667, 0.0698], ["N", 0.5, 0.5, 0.0698], ["N", 0.6667, 0.8333, 0.0698], ["N", 0.5, 0.0, 0.0698], ["N", 0.6667, 0.3333, 0.0698], ["N", 0.8333, 0.6667, 0.0698], ["N", 0.8333, 0.1667, 0.0698], ["Ga", 0.0, 0.5, 0.112], ["Ga", 0.1667, 0.8333, 0.112], ["Ga", 0.0, 0.0, 0.112], ["Ga", 0.1667, 0.3333, 0.112], ["Ga", 0.3333, 0.6667, 0.112], ["Ga", 0.3333, 0.1667, 0.112], ["Ga", 0.5, 0.5, 0.112], ["Ga", 0.6667, 0.8333, 0.112], ["Ga", 0.5, 0.0, 0.112], ["Ga", 0.6667, 0.3333, 0.112], ["Ga", 0.8333, 0.6667, 0.112], ["Ga", 0.8333, 0.1667, 0.112], ["N", 0.1667, 0.6667, 0.1258], ["N", 0.3333, 1.0, 0.1258], ["N", 0.1667, 0.1667, 0.1258], ["N", 0.3333, 0.5, 0.1258], ["N", 0.5, 0.8333, 0.1258], ["N", 0.5, 0.3333, 0.1258], ["N", 0.6667, 0.6667, 0.1258], ["N", 0.8333, 1.0, 0.1258], ["N", 0.6667, 0.1667, 0.1258], ["N", 0.8333, 0.5, 0.1258], ["N", 0.0, 0.8333, 0.1258], ["N", 1.0, 0.3333, 0.1258], ["Ga", 0.1667, 0.6667, 0.168], ["Ga", 0.3333, 1.0, 0.168], ["Ga", 0.1667, 0.1667, 0.168], ["Ga", 0.3333, 0.5, 0.168], ["Ga", 0.5, 0.8333, 0.168], ["Ga", 0.5, 0.3333, 0.168], ["Ga", 0.6667, 0.6667, 0.168], ["Ga", 0.8333, 1.0, 0.168], ["Ga", 0.6667, 0.1667, 0.168], ["Ga", 0.8333, 0.5, 0.168], ["Ga", 0.0, 0.8333, 0.168], ["Ga", 1.0, 0.3333, 0.168], ["N", 0.0, 0.5, 0.1818], ["N", 0.1667, 0.8333, 0.1818], ["N", 0.0, 0.0, 0.1818], ["N", 0.1667, 0.3333, 0.1818], ["N", 0.3333, 0.6667, 0.1818], ["N", 0.3333, 0.1667, 0.1818], ["N", 0.5, 0.5, 0.1818], ["N", 0.6667, 0.8333, 0.1818], ["N", 0.5, 0.0, 0.1818], ["N", 0.6667, 0.3333, 0.1818], ["N", 0.8333, 0.6667, 0.1818], ["N", 0.8333, 0.1667, 0.1818], ["Ga", 0.0, 0.5, 0.224], ["Ga", 0.1667, 0.8333, 0.224], ["Ga", 0.0, 0.0, 0.224], ["Ga", 0.1667, 0.3333, 0.224], ["Ga", 0.3333, 0.6667, 0.224], ["Ga", 0.3333, 0.1667, 0.224], ["Ga", 0.5, 0.5, 0.224], ["Ga", 0.6667, 0.8333, 0.224], ["Ga", 0.5, 0.0, 0.224], ["Ga", 0.6667, 0.3333, 0.224], ["Ga", 0.8333, 0.6667, 0.224], ["Ga", 0.8333, 0.1667, 0.224], ["N", 0.1667, 0.6667, 0.2378], ["N", 0.3333, 1.0, 0.2378], ["N", 0.1667, 0.1667, 0.2378], ["N", 0.3333, 0.5, 0.2378], ["N", 0.5, 0.8333, 0.2378], ["N", 0.5, 0.3333, 0.2378], ["N", 0.6667, 0.6667, 0.2378], ["N", 0.8333, 1.0, 0.2378], ["N", 0.6667, 0.1667, 0.2378], ["N", 0.8333, 0.5, 0.2378], ["N", 0.0, 0.8333, 0.2378], ["N", 1.0, 0.3333, 0.2378], ["H", 0.3333, 1.0, 0.2597], ["H", 0.1667, 0.1667, 0.2597], ["H", 0.3333, 0.5, 0.2597], ["H", 0.5, 0.8333, 0.2597], ["H", 0.6667, 0.6667, 0.2597], ["H", 0.6667, 0.1667, 0.2597], ["H", 0.8333, 0.5, 0.2597], ["H", 0.0, 0.8333, 0.2597], ["H", 1.0, 0.3333, 0.2597], ["O", 0.5122, 0.1589, 0.9131], ["Ho", 0.252, 0.888, 0.7457], ["Ho", 0.7867, 0.4103, 0.6781], ["O", 0.7055, 0.1036, 0.8861], ["Ho", 0.5564, 0.8346, 0.7377], ["O", 0.608, 0.7157, 0.8847], ["O", 0.3457, 0.0326, 0.8556], ["O", 0.2367, 0.2334, 0.687], ["O", 0.3865, 0.3618, 0.7445], ["O", 0.7605, 0.9099, 0.8378], ["O", 0.9059, 0.8998, 0.7869], ["O", 0.1856, 0.8485, 0.6443], ["O", 0.0347, 0.4912, 0.7379], ["O", 0.0483, 0.1532, 0.8658], ["O", 0.3366, 0.1297, 0.6454], ["O", 0.517, 0.2949, 0.8194], ["Ho", 0.4945, 0.6872, 0.9304], ["O", 0.7512, 0.0436, 0.7477], ["Ho", 0.3806, 0.9389, 0.9364], ["O", 0.3288, 0.7343, 0.7492], ["Ho", 0.2418, 0.807, 0.8721], ["O", 0.5913, 0.0279, 0.6398], ["O", 0.7998, 0.6523, 0.8307], ["Ho", 0.1486, 0.512, 0.9282], ["Ho", 0.8117, 0.7584, 0.68], ["Ho", 0.7114, 0.0622, 0.7966], ["O", 0.1562, 0.3544, 0.9589], ["Ho", 0.7414, 0.4337, 0.8119], ["Ho", 0.0197, 0.1843, 0.9327], ["O", 0.9423, 0.6459, 0.692], ["O", 0.63, 0.5327, 0.7796], ["Ga", 0.2311, 0.2174, 0.7283], ["O", 0.7477, 0.7747, 0.7264], ["O", 0.4671, 0.6215, 0.7185], ["Ho", 0.7158, 0.2047, 0.9341], ["O", 0.7768, 0.346, 0.8509], ["Ho", 0.3958, 0.3816, 0.7942], ["O", 0.5473, 0.9121, 0.6949], ["Ho", 0.7471, 0.0261, 0.6706], ["O", 0.5657, 0.8247, 0.7862], ["Ho", 0.9223, 0.9818, 0.7412], ["O", 0.6577, 0.3414, 0.9576], ["O", 0.4965, 0.5117, 0.9561], ["Ho", 0.8982, 0.2467, 0.8646], ["Ho", 0.6104, 0.5372, 0.7329], ["O", 0.9296, 0.2041, 0.8126], ["Ho", 0.6693, 0.2018, 0.7356], ["O", 0.1519, 0.0282, 0.7304], ["Ho", 0.4613, 0.3285, 0.6694], ["O", 0.966, 0.9031, 0.6442], ["O", 0.335, 0.6995, 0.957], ["Ho", 0.4597, 0.3153, 0.9327], ["O", 0.2473, 0.8783, 0.6977], ["O", 0.7599, 0.2774, 0.7794], ["O", 0.0509, 0.9031, 0.8456], ["O", 0.3412, 0.1362, 0.9624], ["Ga", 0.9404, 0.5869, 0.7324], ["O", 0.5702, 0.0491, 0.8294], ["O", 0.6794, 0.8347, 0.9585], ["O", 0.1936, 0.93, 0.9092], ["Ho", 0.1447, 0.6684, 0.6715], ["Ho", 0.5625, 0.2056, 0.8663], ["O", 0.4716, 0.0546, 0.76], ["Ho", 0.4376, 0.5182, 0.8679], ["O", 0.9765, 0.5493, 0.8029], ["O", 0.8513, 0.1603, 0.9606], ["O", 0.4291, 0.4737, 0.642], ["O", 0.9761, 0.4939, 0.6458], ["Ho", 0.3903, 0.0697, 0.8078], ["O", 0.9647, 0.3184, 0.9089], ["Ho", 0.9962, 0.3885, 0.7822], ["O", 0.6377, 0.5411, 0.6845], ["Ho", 0.0231, 0.0697, 0.8204], ["O", 0.0852, 0.2557, 0.7332], ["O", 0.1669, 0.8557, 0.9616], ["O", 0.0068, 0.5361, 0.9588], ["O", 0.7542, 0.4413, 0.7279], ["Ho", 0.2169, 0.1059, 0.8773], ["Ga", 0.8321, 0.8294, 0.9473], ["Ho", 0.4507, 0.64, 0.6713], ["O", 0.4641, 0.5696, 0.8217], ["O", 0.6654, 0.8011, 0.6492], ["Ho", 0.4364, 0.0038, 0.6716], ["O", 0.4399, 0.3278, 0.8813], ["Ho", 0.1417, 0.0, 0.6761], ["O", 0.2385, 0.8465, 0.7965], ["Ho", 0.0127, 0.7626, 0.8022], ["O", 0.0007, 0.9939, 0.9603], ["O", 0.2103, 0.1766, 0.9209], ["Ho", 0.0029, 0.7008, 0.9322], ["Ho", 0.046, 0.2829, 0.6858], ["O", 0.8371, 0.68, 0.9624], ["O", 0.2082, 0.5074, 0.6876], ["O", 0.3619, 0.7444, 0.8456], ["Ho", 0.5758, 0.8963, 0.864], ["O", 0.5595, 0.0282, 0.9621], ["O", 0.4232, 0.842, 0.9012], ["Ho", 0.8379, 0.7996, 0.8664], ["O", 0.0912, 0.6351, 0.8986], ["O", 0.6466, 0.3571, 0.6421], ["Ga", 0.1726, 0.0201, 0.9435], ["O", 0.8241, 0.2388, 0.6937], ["Ho", 0.2505, 0.5138, 0.7358], ["Ho", 0.6818, 0.7258, 0.8035], ["O", 0.9266, 0.1784, 0.6423], ["O", 0.0153, 0.7459, 0.7535], ["O", 0.5424, 0.2076, 0.6949], ["O", 0.9238, 0.0016, 0.6924], ["O", 0.3264, 0.5237, 0.9044], ["O", 0.3347, 0.7039, 0.6439], ["Ho", 0.3427, 0.6993, 0.8001], ["O", 0.8962, 0.8191, 0.9117], ["O", 0.2335, 0.4763, 0.7838], ["O", 0.2346, 0.1582, 0.8025]]}, "structure_after_r2scan": {"lattice_angstrom": [[9.567, 5.524, 0.0], [-9.567, 5.524, 0.0], [0.0, 0.0, 46.388]], "sites_fractional": [["Ga", 0.996, 0.4975, 0.6072], ["Ga", 0.1694, 0.8326, 0.606], ["Ga", 0.9878, 0.9829, 0.6089], ["Ga", 0.1682, 0.3316, 0.5997], ["Ga", 0.3298, 0.6705, 0.6057], ["Ga", 0.3319, 0.1545, 0.6066], ["Ga", 0.4879, 0.4896, 0.6047], ["Ga", 0.6611, 0.8255, 0.6097], ["Ga", 0.5142, 0.0018, 0.6046], ["Ga", 0.6625, 0.3322, 0.6052], ["Ga", 0.8355, 0.6665, 0.5985], ["Ga", 0.8438, 0.1673, 0.6073], ["N", 0.1611, 0.6627, 0.5915], ["N", 0.3404, 0.9959, 0.5913], ["N", 0.1611, 0.157, 0.5941], ["N", 0.3298, 0.5029, 0.5897], ["N", 0.5025, 0.8289, 0.5915], ["N", 0.4919, 0.3257, 0.5909], ["N", 0.662, 0.6601, 0.5931], ["N", 0.8276, 0.9908, 0.5931], ["N", 0.6784, 0.1735, 0.5914], ["N", 0.8316, 0.4974, 0.5909], ["N", 0.0032, 0.8318, 0.5898], ["N", 0.0025, 0.3354, 0.5911], ["Ga", 0.1658, 0.6661, 0.5497], ["Ga", 0.3348, 0.9993, 0.5494], ["Ga", 0.1659, 0.1635, 0.5496], ["Ga", 0.3333, 0.502, 0.5481], ["Ga", 0.5007, 0.8328, 0.5496], ["Ga", 0.4987, 0.3318, 0.5492], ["Ga", 0.6646, 0.6668, 0.5492], ["Ga", 0.832, 0.9982, 0.5505], ["Ga", 0.6686, 0.1677, 0.5495], ["Ga", 0.8334, 0.4982, 0.5485], ["Ga", 0.0024, 0.8349, 0.5482], ["Ga", 0.9988, 0.3338, 0.5488], ["N", 0.0, 0.5, 0.5351], ["N", 0.1667, 0.8333, 0.5351], ["N", 0.0, 0.0, 0.5351], ["N", 0.1667, 0.3333, 0.5351], ["N", 0.3333, 0.6667, 0.5351], ["N", 0.3333, 0.1667, 0.5351], ["N", 0.5, 0.5, 0.5351], ["N", 0.6667, 0.8333, 0.5351], ["N", 0.5, 0.0, 0.5351], ["N", 0.6667, 0.3333, 0.5351], ["N", 0.8333, 0.6667, 0.5351], ["N", 0.8333, 0.1667, 0.5351], ["Ga", 0.0, 0.5, 0.4929], ["Ga", 0.1667, 0.8333, 0.4929], ["Ga", 0.0, 0.0, 0.4929], ["Ga", 0.1667, 0.3333, 0.4929], ["Ga", 0.3333, 0.6667, 0.4929], ["Ga", 0.3333, 0.1667, 0.4929], ["Ga", 0.5, 0.5, 0.4929], ["Ga", 0.6667, 0.8333, 0.4929], ["Ga", 0.5, 0.0, 0.4929], ["Ga", 0.6667, 0.3333, 0.4929], ["Ga", 0.8333, 0.6667, 0.4929], ["Ga", 0.8333, 0.1667, 0.4929], ["N", 0.1667, 0.6667, 0.4791], ["N", 0.3333, 1.0, 0.4791], ["N", 0.1667, 0.1667, 0.4791], ["N", 0.3333, 0.5, 0.4791], ["N", 0.5, 0.8333, 0.4791], ["N", 0.5, 0.3333, 0.4791], ["N", 0.6667, 0.6667, 0.4791], ["N", 0.8333, 1.0, 0.4791], ["N", 0.6667, 0.1667, 0.4791], ["N", 0.8333, 0.5, 0.4791], ["N", 0.0, 0.8333, 0.4791], ["N", 1.0, 0.3333, 0.4791], ["Ga", 0.1667, 0.6667, 0.4369], ["Ga", 0.3333, 1.0, 0.4369], ["Ga", 0.1667, 0.1667, 0.4369], ["Ga", 0.3333, 0.5, 0.4369], ["Ga", 0.5, 0.8333, 0.4369], ["Ga", 0.5, 0.3333, 0.4369], ["Ga", 0.6667, 0.6667, 0.4369], ["Ga", 0.8333, 1.0, 0.4369], ["Ga", 0.6667, 0.1667, 0.4369], ["Ga", 0.8333, 0.5, 0.4369], ["Ga", 0.0, 0.8333, 0.4369], ["Ga", 1.0, 0.3333, 0.4369], ["N", 0.0, 0.5, 0.4231], ["N", 0.1667, 0.8333, 0.4231], ["N", 0.0, 0.0, 0.4231], ["N", 0.1667, 0.3333, 0.4231], ["N", 0.3333, 0.6667, 0.4231], ["N", 0.3333, 0.1667, 0.4231], ["N", 0.5, 0.5, 0.4231], ["N", 0.6667, 0.8333, 0.4231], ["N", 0.5, 0.0, 0.4231], ["N", 0.6667, 0.3333, 0.4231], ["N", 0.8333, 0.6667, 0.4231], ["N", 0.8333, 0.1667, 0.4231], ["Ga", 0.0, 0.5, 0.3809], ["Ga", 0.1667, 0.8333, 0.3809], ["Ga", 0.0, 0.0, 0.3809], ["Ga", 0.1667, 0.3333, 0.3809], ["Ga", 0.3333, 0.6667, 0.3809], ["Ga", 0.3333, 0.1667, 0.3809], ["Ga", 0.5, 0.5, 0.3809], ["Ga", 0.6667, 0.8333, 0.3809], ["Ga", 0.5, 0.0, 0.3809], ["Ga", 0.6667, 0.3333, 0.3809], ["Ga", 0.8333, 0.6667, 0.3809], ["Ga", 0.8333, 0.1667, 0.3809], ["N", 0.1667, 0.6667, 0.3671], ["N", 0.3333, 1.0, 0.3671], ["N", 0.1667, 0.1667, 0.3671], ["N", 0.3333, 0.5, 0.3671], ["N", 0.5, 0.8333, 0.3671], ["N", 0.5, 0.3333, 0.3671], ["N", 0.6667, 0.6667, 0.3671], ["N", 0.8333, 1.0, 0.3671], ["N", 0.6667, 0.1667, 0.3671], ["N", 0.8333, 0.5, 0.3671], ["N", 0.0, 0.8333, 0.3671], ["N", 1.0, 0.3333, 0.3671], ["H", 0.3333, 1.0, 0.3451], ["H", 0.1667, 0.1667, 0.3451], ["H", 0.3333, 0.5, 0.3451], ["H", 0.5, 0.8333, 0.3451], ["H", 0.6667, 0.6667, 0.3451], ["H", 0.6667, 0.1667, 0.3451], ["H", 0.8333, 0.5, 0.3451], ["H", 0.0, 0.8333, 0.3451], ["H", 1.0, 0.3333, 0.3451], ["Ga", 0.9992, 0.5051, 0.9979], ["Ga", 0.1673, 0.8358, 0.0017], ["Ga", 0.9998, 0.0017, 0.0022], ["Ga", 0.166, 0.3404, 0.9981], ["Ga", 0.3319, 0.6724, 0.9973], ["Ga", 0.3359, 0.1655, 0.0017], ["Ga", 0.4994, 0.5037, 0.9963], ["Ga", 0.6658, 0.835, 0.9996], ["Ga", 0.5111, 0.0075, 0.0005], ["Ga", 0.6665, 0.3379, 0.997], ["Ga", 0.8318, 0.6662, 0.0019], ["Ga", 0.8359, 0.1691, 0.9996], ["N", 0.167, 0.6689, 0.0135], ["N", 0.3384, 0.0, 0.0145], ["N", 0.1678, 0.1712, 0.0128], ["N", 0.3342, 0.5056, 0.0118], ["N", 0.5006, 0.8344, 0.0132], ["N", 0.5002, 0.338, 0.0125], ["N", 0.6637, 0.6671, 0.0134], ["N", 0.8325, 0.0001, 0.0139], ["N", 0.6728, 0.1758, 0.0138], ["N", 0.8321, 0.4999, 0.0134], ["N", 0.0006, 0.836, 0.0149], ["N", 0.0005, 0.3387, 0.0132], ["Ga", 0.1668, 0.6661, 0.0555], ["Ga", 0.3344, 0.9997, 0.0563], ["Ga", 0.1671, 0.1683, 0.0557], ["Ga", 0.3339, 0.5011, 0.0545], ["Ga", 0.4995, 0.8328, 0.0554], ["Ga", 0.5014, 0.3353, 0.055], ["Ga", 0.6652, 0.6662, 0.0555], ["Ga", 0.8324, 0.9999, 0.056], ["Ga", 0.6679, 0.1688, 0.0556], ["Ga", 0.8331, 0.4988, 0.0554], ["Ga", 0.0, 0.8334, 0.0566], ["Ga", 0.0002, 0.3345, 0.0552], ["N", 0.0, 0.5, 0.0698], ["N", 0.1667, 0.8333, 0.0698], ["N", 0.0, 0.0, 0.0698], ["N", 0.1667, 0.3333, 0.0698], ["N", 0.3333, 0.6667, 0.0698], ["N", 0.3333, 0.1667, 0.0698], ["N", 0.5, 0.5, 0.0698], ["N", 0.6667, 0.8333, 0.0698], ["N", 0.5, 0.0, 0.0698], ["N", 0.6667, 0.3333, 0.0698], ["N", 0.8333, 0.6667, 0.0698], ["N", 0.8333, 0.1667, 0.0698], ["Ga", 0.0, 0.5, 0.112], ["Ga", 0.1667, 0.8333, 0.112], ["Ga", 0.0, 0.0, 0.112], ["Ga", 0.1667, 0.3333, 0.112], ["Ga", 0.3333, 0.6667, 0.112], ["Ga", 0.3333, 0.1667, 0.112], ["Ga", 0.5, 0.5, 0.112], ["Ga", 0.6667, 0.8333, 0.112], ["Ga", 0.5, 0.0, 0.112], ["Ga", 0.6667, 0.3333, 0.112], ["Ga", 0.8333, 0.6667, 0.112], ["Ga", 0.8333, 0.1667, 0.112], ["N", 0.1667, 0.6667, 0.1258], ["N", 0.3333, 1.0, 0.1258], ["N", 0.1667, 0.1667, 0.1258], ["N", 0.3333, 0.5, 0.1258], ["N", 0.5, 0.8333, 0.1258], ["N", 0.5, 0.3333, 0.1258], ["N", 0.6667, 0.6667, 0.1258], ["N", 0.8333, 1.0, 0.1258], ["N", 0.6667, 0.1667, 0.1258], ["N", 0.8333, 0.5, 0.1258], ["N", 0.0, 0.8333, 0.1258], ["N", 1.0, 0.3333, 0.1258], ["Ga", 0.1667, 0.6667, 0.168], ["Ga", 0.3333, 1.0, 0.168], ["Ga", 0.1667, 0.1667, 0.168], ["Ga", 0.3333, 0.5, 0.168], ["Ga", 0.5, 0.8333, 0.168], ["Ga", 0.5, 0.3333, 0.168], ["Ga", 0.6667, 0.6667, 0.168], ["Ga", 0.8333, 1.0, 0.168], ["Ga", 0.6667, 0.1667, 0.168], ["Ga", 0.8333, 0.5, 0.168], ["Ga", 0.0, 0.8333, 0.168], ["Ga", 1.0, 0.3333, 0.168], ["N", 0.0, 0.5, 0.1818], ["N", 0.1667, 0.8333, 0.1818], ["N", 0.0, 0.0, 0.1818], ["N", 0.1667, 0.3333, 0.1818], ["N", 0.3333, 0.6667, 0.1818], ["N", 0.3333, 0.1667, 0.1818], ["N", 0.5, 0.5, 0.1818], ["N", 0.6667, 0.8333, 0.1818], ["N", 0.5, 0.0, 0.1818], ["N", 0.6667, 0.3333, 0.1818], ["N", 0.8333, 0.6667, 0.1818], ["N", 0.8333, 0.1667, 0.1818], ["Ga", 0.0, 0.5, 0.224], ["Ga", 0.1667, 0.8333, 0.224], ["Ga", 0.0, 0.0, 0.224], ["Ga", 0.1667, 0.3333, 0.224], ["Ga", 0.3333, 0.6667, 0.224], ["Ga", 0.3333, 0.1667, 0.224], ["Ga", 0.5, 0.5, 0.224], ["Ga", 0.6667, 0.8333, 0.224], ["Ga", 0.5, 0.0, 0.224], ["Ga", 0.6667, 0.3333, 0.224], ["Ga", 0.8333, 0.6667, 0.224], ["Ga", 0.8333, 0.1667, 0.224], ["N", 0.1667, 0.6667, 0.2378], ["N", 0.3333, 1.0, 0.2378], ["N", 0.1667, 0.1667, 0.2378], ["N", 0.3333, 0.5, 0.2378], ["N", 0.5, 0.8333, 0.2378], ["N", 0.5, 0.3333, 0.2378], ["N", 0.6667, 0.6667, 0.2378], ["N", 0.8333, 1.0, 0.2378], ["N", 0.6667, 0.1667, 0.2378], ["N", 0.8333, 0.5, 0.2378], ["N", 0.0, 0.8333, 0.2378], ["N", 1.0, 0.3333, 0.2378], ["H", 0.3333, 1.0, 0.2597], ["H", 0.1667, 0.1667, 0.2597], ["H", 0.3333, 0.5, 0.2597], ["H", 0.5, 0.8333, 0.2597], ["H", 0.6667, 0.6667, 0.2597], ["H", 0.6667, 0.1667, 0.2597], ["H", 0.8333, 0.5, 0.2597], ["H", 0.0, 0.8333, 0.2597], ["H", 1.0, 0.3333, 0.2597], ["O", 0.5012, 0.1486, 0.9133], ["Ho", 0.2423, 0.884, 0.7464], ["Ho", 0.783, 0.4064, 0.679], ["O", 0.6945, 0.0968, 0.886], ["Ho", 0.5469, 0.8325, 0.7389], ["O", 0.598, 0.7077, 0.8851], ["O", 0.3337, 0.0262, 0.8558], ["O", 0.2282, 0.2261, 0.6873], ["O", 0.3736, 0.3614, 0.7452], ["O", 0.7489, 0.9013, 0.8384], ["O", 0.8936, 0.8927, 0.7877], ["O", 0.1758, 0.8413, 0.6449], ["O", 0.0257, 0.491, 0.7382], ["O", 0.0324, 0.1433, 0.8665], ["O", 0.3294, 0.1231, 0.6464], ["O", 0.506, 0.2898, 0.8197], ["Ho", 0.4871, 0.6774, 0.9304], ["O", 0.747, 0.0377, 0.7502], ["Ho", 0.3739, 0.9337, 0.9358], ["O", 0.3196, 0.733, 0.7497], ["Ho", 0.2366, 0.8034, 0.8722], ["O", 0.5767, 0.0186, 0.6419], ["O", 0.7868, 0.6446, 0.8307], ["Ho", 0.1409, 0.5067, 0.9278], ["Ho", 0.7982, 0.7553, 0.6807], ["Ho", 0.7014, 0.0609, 0.7971], ["O", 0.1478, 0.3486, 0.9587], ["Ho", 0.7292, 0.4273, 0.8122], ["Ho", 0.013, 0.181, 0.9324], ["O", 0.9314, 0.6446, 0.6918], ["O", 0.6167, 0.5279, 0.7798], ["Ga", 0.2206, 0.214, 0.7285], ["O", 0.7363, 0.7685, 0.7269], ["O", 0.4562, 0.6238, 0.7187], ["Ho", 0.7061, 0.1946, 0.9336], ["O", 0.7636, 0.3404, 0.8514], ["Ho", 0.3863, 0.3776, 0.7948], ["O", 0.5604, 0.9599, 0.7019], ["Ho", 0.7389, 0.0255, 0.6719], ["O", 0.5534, 0.8199, 0.7869], ["Ho", 0.9097, 0.9732, 0.742], ["O", 0.6513, 0.3325, 0.9571], ["O", 0.4909, 0.5046, 0.9559], ["Ho", 0.8851, 0.2407, 0.8648], ["Ho", 0.5967, 0.532, 0.7331], ["O", 0.916, 0.2006, 0.8139], ["Ho", 0.6563, 0.1864, 0.735], ["O", 0.142, 0.0247, 0.7314], ["Ho", 0.4542, 0.3217, 0.6695], ["O", 0.9567, 0.8992, 0.6448], ["O", 0.3314, 0.6938, 0.9568], ["Ho", 0.4516, 0.3072, 0.9319], ["O", 0.2389, 0.875, 0.6983], ["O", 0.7481, 0.2708, 0.7792], ["O", 0.0363, 0.8985, 0.8456], ["O", 0.3344, 0.1344, 0.9623], ["Ga", 0.9291, 0.585, 0.7324], ["O", 0.558, 0.0444, 0.8301], ["O", 0.6721, 0.826, 0.9585], ["O", 0.1853, 0.9246, 0.909], ["Ho", 0.1394, 0.6658, 0.6718], ["Ho", 0.5506, 0.1969, 0.8665], ["O", 0.4603, 0.0491, 0.761], ["Ho", 0.4322, 0.5113, 0.8683], ["O", 0.9625, 0.5435, 0.8027], ["O", 0.8452, 0.1563, 0.9605], ["O", 0.4095, 0.4537, 0.641], ["O", 0.9707, 0.493, 0.6466], ["Ho", 0.3784, 0.0649, 0.8086], ["O", 0.9558, 0.3135, 0.9088], ["Ho", 0.983, 0.3841, 0.7821], ["O", 0.6124, 0.5421, 0.6843], ["Ho", 0.0078, 0.0634, 0.8211], ["O", 0.0762, 0.2542, 0.7334], ["O", 0.1645, 0.8537, 0.9615], ["O", 0.0078, 0.5388, 0.9588], ["O", 0.7429, 0.4396, 0.7274], ["Ho", 0.2034, 0.0983, 0.8767], ["Ga", 0.8264, 0.8243, 0.9468], ["Ho", 0.4352, 0.6145, 0.6713], ["O", 0.4538, 0.563, 0.8224], ["O", 0.6518, 0.7972, 0.6509], ["Ho", 0.4319, 0.0084, 0.6741], ["O", 0.4334, 0.3214, 0.8821], ["Ho", 0.1317, 0.992, 0.6767], ["O", 0.2253, 0.8428, 0.7969], ["Ho", 0.9998, 0.7576, 0.8022], ["O", 0.9951, 0.9906, 0.9601], ["O", 0.2025, 0.1715, 0.9202], ["Ho", 0.0017, 0.7013, 0.9321], ["Ho", 0.0375, 0.2775, 0.6867], ["O", 0.8376, 0.6794, 0.9626], ["O", 0.1993, 0.4992, 0.688], ["O", 0.3541, 0.7432, 0.8452], ["Ho", 0.5653, 0.889, 0.8637], ["O", 0.5513, 0.0228, 0.9618], ["O", 0.4151, 0.8377, 0.9006], ["Ho", 0.8264, 0.792, 0.8661], ["O", 0.0898, 0.6336, 0.8992], ["O", 0.6427, 0.3563, 0.6432], ["Ga", 0.1668, 0.0169, 0.9431], ["O", 0.8201, 0.2388, 0.6945], ["Ho", 0.24, 0.512, 0.7364], ["Ho", 0.6688, 0.7194, 0.8037], ["O", 0.9148, 0.1748, 0.6438], ["O", 0.0057, 0.7432, 0.754], ["O", 0.5366, 0.2122, 0.6957], ["O", 0.9111, 0.9947, 0.6933], ["O", 0.3195, 0.5175, 0.9044], ["O", 0.3272, 0.6927, 0.6449], ["Ho", 0.331, 0.6975, 0.7999], ["O", 0.8874, 0.811, 0.9112], ["O", 0.2203, 0.476, 0.7841], ["O", 0.2242, 0.158, 0.806]]}, "definitions": "The barrier for holes is the channel's valence edge less the insulator's, and that for electrons is the insulator's conduction edge less the channel's. By our own rule, the glass's valence edge passes over one filled level for every 20 anions, which in oxides usually puts it 0.2 to 0.7 eV under the highest, and with nitrogen can put it further. Its conduction edge passes over up to as many empty levels that are spread over fewer than ten atoms.", "run_times": ["r²SCAN and HSE06 on the channel's crystal in our DFT code (4 atoms): 11 s on 16 vCPUs (Intel Xeon).", "melt, quench and vibrations of the glass with PET-MAD, 6 runs (100 atoms): 1,534 to 1,810 s each on 4 vCPUs (AMD EPYC).", "r²SCAN relaxation of the glass in our DFT code, 6 runs (100 atoms): 187 to 495 s each on 16 vCPUs (AMD EPYC, Intel Xeon).", "levels of the glass in our DFT code, once with HSE06 and twice with dielectric-dependent PBE0, 6 runs (100 atoms): 275 to 605 s each on 16 vCPUs (AMD EPYC, Intel Xeon).", "melt and quench of the insulator on the channel with PET-MAD, 10 runs (282 atoms): 1,036 to 2,032 s each on 16 vCPUs (AMD EPYC, Intel Xeon).", "r²SCAN relaxation of the stack in our DFT code, 10 runs (372 atoms): 515 to 974 s each on 16 vCPUs (Intel Xeon)."]}